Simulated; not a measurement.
{"formula": "NaSrCmWO6", "space_group": "F-43m", "property": "band gap", "method": {"name": "HSE06, without phonons or spin–orbit coupling, but for the values that name the coupling", "program": "dft", "known_error": "We have no test on such magnets, and in our tests on four magnetic dioxides of actinides HSE06 missed the measured gap by 0.3 eV on average."}, "notes": ["Whether the gap is direct is judged in the zone of the magnetic cell, which is twice as large as the crystal's primitive cell and folds its bands.", "That is with the moments along c, and is only an estimate, since a magnet's band edges may be other states in the two methods.", "The remaining notes are on the crystal's structure and ground state.", "Nearly all the compounds of Cm from which the hull is built are copies of like elements' compounds, so a missing competing phase is likelier than usual.", "r²SCAN can choose the wrong magnetic order, or give one to a crystal that really has none."], "caution": "The crystal's structure or ground state is in some doubt; see the notes after the results.", "structure": {"cell": {"a": 8.015}, "sites": [["Na", "4a", 0, 0, 0], ["Sr", "4c", 0.25, 0.25, 0.25], ["Cm", "4d", 0.75, 0.75, 0.75], ["W", "4b", 0.5, 0.5, 0.5], ["O", "24f", 0.2632, 0, 0]], "relaxed_in": "r²SCAN", "starting_structure": "a guess, made by putting other elements into another crystal's structure, with its cell estimated from like compounds, by learned potentials and a fit to DFT's volumes"}, "values": {"band_gap_eV": 4.12, "gap_type": "indirect", "least_direct_gap_eV": 4.22, "band_gap_with_spin_orbit_eV": 3.94}, "ground_state": {"method": "r²SCAN", "program": "dft", "energy_above_hull_meV_per_atom": 208, "band_gap_eV": 2.76, "band_gap_with_spin_orbit_eV": 2.58, "magnetic_order": "antiferromagnetic", "kind_of_order_is_decided_in_this_method": false}, "notes_on_the_results": {"notes": ["The gap with spin–orbit coupling is HSE06's, less the 0.18 eV that the coupling takes from the gap in r²SCAN on this structure.", "The remaining notes are on the crystal's structure and ground state.", "Another structure of this formula, one built by analogy with a form of NaSrNdWO₆, in space group Pnnn, lies 155 meV per atom below the crystal.", "The magnetic order is undecided, since the lowest states are too close to rank with confidence.", "The gap depends on the order: in r²SCAN and on the same k-points, another state, with a net moment of 7.0 μB per formula unit, has a gap that is 0.08 eV narrower."]}, "run_times": {"this_property": ["HSE06 single point (20 atoms, 32 k-points, spin-polarised): 90 s on 16 vCPUs (Intel Xeon)."]}}